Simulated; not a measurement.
{"formula": "TlAg2AsS4", "space_group": "I222", "property": "electric field gradients and quadrupole couplings", "method": {"name": "r²SCAN", "program": "dft", "known_error": "In our tests on 74 crystals, 83 quadrupole couplings of various elements lay typically 10% from the measured ones, and within 25% four times in five, though small ones can be far off."}, "notes": ["The gradients are for atoms at rest. Vzz is the tensor's principal value of largest size. A coupling is the size of eQVzz/h, for the isotope's tabulated quadrupole moment Q (Stone, IAEA, INDC(NDS)-0833, 2021).", "Spin–orbit coupling is left out, which can move the gradients at and beside Tl. In our tests it moved some heavy elements' by next to nothing, and Bi's in Bi₂Se₃ by over half.", "We haven't compared a gradient at Tl with measurement, so the known error doesn't cover it.", "The remaining notes are on the crystal's structure and ground state.", "r²SCAN puts Cu's and Ag's filled d levels too high, so such a compound's gap is typically 0.6 to 1.1 eV too narrow, and can close."], "values": {"sites": {"Tl": {"Vzz_1e21_V_per_m2": 0.49, "asymmetry": 0.57}, "Ag": {"Vzz_1e21_V_per_m2": -12.6, "asymmetry": 0.41}, "As": {"Vzz_1e21_V_per_m2": -0.81, "asymmetry": 0.24, "Vzz_axis": "along a", "isotope": "75As", "quadrupole_coupling_size_MHz": 6.12, "highest_NQR_line_MHz": 3.09}, "S": {"Vzz_1e21_V_per_m2": 20.1, "asymmetry": 0.39, "isotope": "33S", "quadrupole_coupling_size_MHz": 33.8, "highest_NQR_line_MHz": 17.3}}}, "structure": {"cell": {"a": 6.71, "b": 6.933, "c": 8.214}, "sites": [["Tl", "2a", 0, 0, 0], ["Ag", "4j", 0, 0.5, 0.1972], ["As", "2c", 0, 0, 0.5], ["S", "8k", 0.1882, 0.1866, 0.3502]], "relaxed_in": "r²SCAN", "starting_structure": "a calculated one from the Alexandria database"}, "ground_state": {"method": "r²SCAN", "program": "dft", "energy_above_hull_meV_per_atom": 0, "magnetic_order": "none"}, "notes_on_the_results": {"notes": ["By Löwdin's projections, As's p orbital along the axis of Vzz holds 0.92 electrons, and the two across it 0.91 each on average. These counts move charge from anions to cations, so they compare only between sites with like neighbours, and to about 0.03 electron. In our tests an imbalance of under 0.2 electron followed the gradient poorly."]}, "run_times": {"this_property": ["r²SCAN single point with electric field gradients (8 atoms, 192 k-points): 15 s on 4 vCPUs (Intel Xeon).", "r²SCAN single point (8 atoms, 192 k-points): 21 s on 4 vCPUs (Intel Xeon).", "Together these used 2.4 vCPU-minutes."]}}